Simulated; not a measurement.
{"formula": "NbFeRuGa", "space_group": "F-43m", "property": "a calculation that gave no result", "of": {"calculation": "a fit to the energies of spin orders", "settings": {"transition": "Néel"}}, "method": {"name": "a fit to the energies of spin orders, for the crystal as relaxed in r²SCAN", "program": "The DFT code for the ground state"}, "notes": ["Those differ slightly, which adds to the error of any difference between the runs, and can by itself fail a check.", "The remaining notes are on the crystal's structure and ground state.", "r²SCAN puts the magnetic metals Cr, Fe and Co too low in energy beside many of their compounds, so one that has been made can seem unstable, most of all where that element is among its competing phases.", "r²SCAN can choose the wrong magnetic order, or give one to a crystal that really has none."], "caution": "The crystal's structure or ground state is in some doubt; see the notes after the results.", "structure": {"cell": {"a": 6.042}, "sites": [["Nb", "4a", 0, 0, 0], ["Fe", "4c", 0.25, 0.25, 0.25], ["Ru", "4d", 0.75, 0.75, 0.75], ["Ga", "4b", 0.5, 0.5, 0.5]], "relaxed_in": "r²SCAN", "starting_structure": "a calculated one from the Open Quantum Materials Database"}, "ground_state": {"method": "r²SCAN", "program": "dft", "energy_above_hull_meV_per_atom": 98, "magnetic_order": "antiferromagnetic"}, "notes_on_the_results": {"notes": ["The calculation in r²SCAN gave no ordering temperature. The couplings were to be fitted to the energies of collinear orders. 14 runs were made, in cells of up to 16 atoms, of which 13 are left out, for moments that changed their sizes or directions. The k-meshes have 196 points. That leaves too few to fix the couplings, so there are no values. Spins that turn over or change size with their order don't follow a Heisenberg model.", "The remaining notes are on the crystal's structure and ground state.", "Calculated moments can open a gap as narrow as this crystal's in one that is really a metal, as r²SCAN's do in TaSe₂, though a real gap may also be wider."]}, "run_times": {"this_calculation": ["r²SCAN single point, 25 runs (spin-polarised): from 17 s (8 atoms, 150 k-points) to 2.8 min (16 atoms, 90 k-points) on 4 vCPUs (AMD EPYC), summing to 21 min.", "r²SCAN single point, 2 runs (16 atoms, 100 k-points, spin-polarised): 80 s to 1.8 min each on 4 vCPUs (AMD EPYC).", "Together these used 98 vCPU-minutes."]}}